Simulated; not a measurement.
{"formula": "Nd2Mo2O7", "space_group": "I4_1/a", "property": "a calculation that gave no result", "of": {"calculation": "a calculation of field gradients", "settings": {"element": "O", "spin_orbit": false}}, "method": {"name": "a calculation of field gradients, for the crystal as relaxed in r²SCAN+U (U = 2.7 eV on Mo)", "program": "our DFT code"}, "notes": ["The remaining notes are on the crystal's structure and ground state.", "Nd is calculated as trivalent, with its 4f electrons held in the core, so their moment and levels are left out. Its PAW file is pslibrary's, regenerated with an added f projector that was set by agreement with VASP.", "The gap in r²SCAN+U may be too narrow, but a U on Mo or W can also open a gap in a crystal that is really a metal.", "r²SCAN+U can choose the wrong magnetic order, or give one to a crystal that really has none.", "With a U, an order of the d orbitals can distort a crystal far more than it really does."], "structure": {"origin_choice": 2, "cell": {"a": 7.445, "c": 10.508}, "sites": [["Nd", "8c", 0, 0, 0], ["Mo", "8d", 0, 0, 0.5], ["O", "4a", 0, 0.25, 0.125], ["O", "8e", 0, 0.25, 0.4189], ["O", "16f", 0.2063, 0.0412, 0.6318]], "relaxed_in": "r²SCAN+U (U = 2.7 eV on Mo)", "starting_structure": "a calculated one from the Materials Project"}, "ground_state": {"method": "r²SCAN+U", "program": "our DFT code", "energy_above_hull_meV_per_atom": 0, "magnetic_order_without_4f_moments": "ferromagnetic"}, "notes_on_the_results": {"notes": ["The electrons settled in another state when they were calculated again.", "The remaining notes are on the crystal's structure and ground state.", "The crystal's relaxation began in space group Fd-3m with 22 atoms in the primitive cell, and didn't keep that symmetry.", "The gap depends on the magnetic order: on the k-points of the final runs in r²SCAN+U, an order with opposed spins at +15.4 meV per Mo has a gap about 0.3 eV wider than the given order's."]}, "run_times": {"this_calculation": ["Our DFT code, r²SCAN+U single point with electric field gradients, 2 runs (22 atoms, 128 k-points, spin-polarised): 17 to 26 s each on 16 vCPUs (AMD EPYC)."]}}